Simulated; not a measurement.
{"formula": "PaI4", "space_group": "C2/c", "property": "refractive index and optical absorption", "method": {"name": "r²SCAN+rVV10 by independent particles, moved to HSE06's gap, without excitons, local fields, phonons or spin–orbit coupling", "program": "dft", "known_error": "We have no test on magnets, and in our tests on 54 other crystals with direct gaps over 1.2 eV, it missed the refractive index measured below the gap by 3% on average."}, "notes": ["Spin–orbit coupling, which is left out, splits a partly filled f shell, and may change the gap and this spectrum markedly.", "The onsets share the error of HSE06's gap. We have no test on such magnets, and in our tests on four magnetic dioxides of actinides HSE06 missed the measured gap by 0.3 eV on average.", "Coordinates of k are in the reciprocal axes of the conventional cell.", "The remaining notes are on the crystal's structure and ground state.", "Few compounds of Pa have been made, so a missing competing phase is likelier than usual.", "A partly filled 5f shell has several states in r²SCAN, and a calculation can end in one that is up to 0.1 eV per atom above the lowest, with another gap and another ranking of the magnetic orders.", "r²SCAN puts the filled 5f levels of protactinium too high and the empty ones too low, so the real gap may be much wider than r²SCAN's, as it was by 1.5 to 2 eV in our tests of three dioxides.", "With spin–orbit coupling a gap in r²SCAN+rVV10 is usually too narrow, so it needn't be nearer the real one than the gap without.", "r²SCAN+rVV10 can choose the wrong magnetic order, or give one to a crystal that really has none."], "caution": "Some of these results are doubtful; see the notes after them.", "structure": {"cell": {"a": 14.032, "b": 8.509, "c": 7.542, "beta": 90.16}, "sites": [["Pa", "4e", 0, 0.1552, 0.25], ["I", "8f", 0.1229, 0.1205, 0.9139], ["I", "8f", 0.1321, 0.3798, 0.4041]], "relaxed_in": "r²SCAN+rVV10", "starting_structure": "a guess, made by putting other elements into another crystal's structure, and relaxing or resizing it with learned potentials"}, "values": {"refractive_index_at_long_wavelengths": 2.02, "electronic_permittivity": 4.07, "refractive_index_at_589_nm": 2.08, "refractive_index_at_589_nm_by_polarisation": {"at 40° from a": 2.04, "along b": 2.1, "at 41° from c": 2.11}, "birefringence_at_long_wavelengths": 0.061, "birefringence_at_589_nm": 0.07, "abbe_number": 21, "onset_of_direct_absorption_at_1_per_μm_eV": 2.87, "onset_above_band_gap_eV": 0.01, "onset_of_direct_absorption_at_10_per_μm_eV": 4.42, "direct_absorption_at_589_nm_per_μm": 0, "efficiency_of_an_ideal_solar_cell_0.5_μm_thick_by_direct_absorption_percent": 1.9}, "ground_state": {"method": "r²SCAN+rVV10", "program": "dft", "energy_above_hull_meV_per_atom": 14, "magnetic_order": "antiferromagnetic"}, "notes_on_the_results": {"notes": ["Every transition is moved up by 1.93 eV, which makes the least direct gap 2.87 eV, as in HSE06. That is also its band gap, to within 0.02 eV.", "The transition across r²SCAN+rVV10's least direct gap, at a point near k = (0.67, 0, 0.33), is forbidden or nearly so: its Kane energy 2|p|²/m is under 0.01 eV. No transition at that point up to 3.0 eV higher has a mean Kane energy of 1 eV.", "Some polarisation reaches 1 per μm at 2.87 eV, but from 3.08 to 3.39 eV none does, and only at 4.22 eV do they all. The first polarisation lies along b and the last at 36° from a, 90° apart. In between, the strongest absorption falls back to 0.00 per μm, at 3.24 eV.", "Up to 10 eV, the mean ε₂, smoothed by 0.1 eV, has peaks of 5.3 at 6.5 eV and 6.4 at 8.9 eV.", "Sunlight (AM1.5G) offers 2.7 mA/cm² above the band gap of 2.86 eV, of which a film 500 nm thick on a mirror, with no reflection at its front, absorbs 0.8. With only the radiative loss of a perfect absorber with that gap, a film's efficiency would be 1.9%. That is as uncertain as the absorption near the edge.", "The shift exceeds the gap that it corrects, so the strength of the absorption near the edge is uncertain. Where that absorption is strong, the index is uncertain too, even at long wavelengths. In a magnet one shift for all transitions is crude, and those within an ion's own shell, which colour many such crystals, are missing. Local fields would lower the index and the absorption most for light polarised perpendicular to its chains. With Pa, spin–orbit coupling could lower the edge by anything from almost nothing to about 1.2 eV, and no value from this spectrum is corrected for that. If p, d or f levels of Pa and I form a band edge, spin–orbit coupling mixes them, which can brighten a weak or forbidden transition, though not one that parity forbids, and can shrink the spread between polarisations. r²SCAN+rVV10 misplaces the f levels of Pa, so the transitions from or to them are unreliable.", "A weaker band lies below the main absorption, and the onset at 1 per μm may be either's.", "The remaining notes are on the crystal's structure and ground state.", "The crystal lies 14 meV per atom above another structure of this formula, one built by analogy with a form of ThI₄, in space group P2_1/c.", "The ground state's moments on protactinium are the spins alone, without the orbital moments that spin–orbit coupling brings. The real moments on protactinium, and their order, may be quite different, or they may vanish."]}, "run_times": {"this_property": ["HSE06 single point with band energies, 2 runs (10 atoms, 18 k-points, bands at 5 k-points, spin-polarised): 8.4 to 9.1 min each on 16 vCPUs.", "PBEsol+U single point, 2 runs (10 atoms, 6 k-points, spin-polarised): 15 to 26 s each on 4 vCPUs (Intel Xeon).", "PBEsol+U search for the lowest filling of the orbitals (10 atoms, 6 k-points, spin-polarised, light settings): 82 s on 4 vCPUs (Intel Xeon).", "r²SCAN+rVV10 single point with independent-particle optics, 2 runs (10 atoms, 90 k-points, spin-polarised): 2.6 min (1 k-point for the optics, 43 empty bands) and 18 min (98 empty bands, k·p interpolation between the k-points) on 16 vCPUs (Intel Xeon).", "Together these used 10 vCPU-hours."]}}